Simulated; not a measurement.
{"material": "amorphous SiO₂/largely crystalline HfO₂ with an oxide layer of 75% Al and 25% Ag", "family": "dipole layers between amorphous silica and largely crystalline hafnia", "design": {"dopant": "Al", "codopant": "Ag", "share": 25}, "added_cations_1e14_per_cm2": {"Ag": 1.81, "Al": 5.44}, "method": "Learned potentials made this structure. NEP89 quenched the two films, and PET-MAD relaxed them, and then, with every mass set to 25 u, melted the middle of the stack at 5000 K, held it at 3200 K for 4.5 ps, cooled it to 1400 K in 9 ps and then to 100 K, and relaxed it. r²SCAN at 500 eV (PAW, Γ point, dipole correction) then relaxed it for up to 12 steps, towards 0.12 eV/Å. Atoms tagged 0 stayed where the potentials put them, and those tagged 2 moved as one body. The undoped stacks' and crystalline oxides' values were calculated beforehand in the DFT code, with the same PAW files. A threshold shift is the vacuum step of a blank, which is the same stack with a layer of HfO₂, less this stack's.", "check_against_measurements": "This method missed its check: for six elements, differences between mean shifts were 0.32 V off, where 0.25 was allowed and predicting no change gives 0.44. That supports a large change's direction, and not its size. The other quantities are unchecked. No measured shift was compared for Ag. Measured with Al alone, in other stacks: +40 mV for each 10¹⁴/cm² (Suarez-Segovia et al., IEEE Electron Device Letters), and +0.12 V for 0.56 nm of its oxide (Zheng et al., IEEE Transactions on Electron Devices, 2022).", "limits": "There is no silicon channel, gate metal or fixed charge, and the layer was put at the interface by hand. The potentials have no explicit long-range electrostatics. PET-MAD's energies favour large dipoles more than r²SCAN's do, so it probably exaggerates differences between layers. The slab's free faces can set its gap. The melt's height is fixed by an assumed volume for each oxide, which the added thickness mostly repeats.", "note": "This is one small glass. Its step scatters from glass to glass by 0.6 to 1.2 V, depending on the layer, so only the mean of many is a prediction. A state's shares are as the DFT code divides it among the atoms, and another division would give other shares.", "zero_of_the_shifts": "The blank only adds HfO₂ to HfO₂, which should shift nothing, yet its vacuum step lies 0.26 ± 0.05 V from that of the stack with no layer, for an unknown cause. So the zero of these shifts is unsure by about that much, and those from the blank were mostly more negative than the measured ones.", "threshold_shift_of_all_cells_V": {"mean": -0.353, "standard_error": 0.078, "cells": 125, "mean_from_the_stack_with_no_layer": -0.095}, "r2SCAN": {"vacuum_step_hafnia_less_silica_eV": -1.509, "slab_gap_eV": 3.26, "highest_filled_state_shares": {"Si": 0.0, "O": 0.54, "Hf": 0.01, "Ag": 0.43, "Al": 0.02}, "lowest_empty_state_shares": {"Si": 0.03, "O": 0.44, "Hf": 0.02, "Ag": 0.47, "Al": 0.03}, "threshold_shift_V": 0.113, "largest_force_left_eV_per_angstrom": 0.08, "dopants": {"Ag": {"effective_coordination_number": 2.48, "oxygen_bond_angstrom": 2.348, "share_of_its_oxygens_on_Si": 0.25, "share_of_its_oxygens_on_Hf": 0.25}, "Al": {"effective_coordination_number": 4.01, "oxygen_bond_angstrom": 1.78, "share_of_its_oxygens_on_Si": 0.32, "share_of_its_oxygens_on_Hf": 0.58}}, "Si_O_Si_bridges": 43, "oxygens_on_one_Si": 10, "O_O_bonds": 0}, "structure_from_the_learned_potentials": {"cell_angstrom": [10.5, 10.5, 28.0], "elements": "Si O O Si O O O O O O O O O O Si O O O O Si O Si O Si O O O Si O O Si O Si Si O O O O O Si O O Si Si Si Si Si O O O O O O Si Si O O O Si Si Si Si O O O O O O Si Si O O O O Hf O O Hf Hf O O Hf O O O O O Hf Hf O O Hf Hf O O Hf O O O O O Hf O O O Hf Hf Hf O O Hf O O O Hf O O O O O O O O Hf O Hf Hf Hf Hf O O O O O O O O Hf Hf Hf Hf O O O Ag Ag O Al Al Al O Al O O O O O O Al Al O O", "tags": "100111110011010010000000101011011001100100010100000110010011110011111001221221222221111112221121211121212221121212221122112211212111221212221111111111111111111111", "positions_angstrom": [[6.006, 5.546, 9.641], [6.033, 1.217, 6.078], [3.886, 8.082, 8.394], [3.868, 4.871, 12.013], [1.1, 1.7, 11.593], [0.563, 6.429, 11.785], [9.984, 0.63, 9.634], [7.13, 4.46, 10.119], [4.447, 2.524, 7.804], [1.002, 2.716, 5.041], [4.042, 1.44, 11.377], [6.555, 1.894, 10.087], [8.086, 0.843, 7.763], [1.376, 7.637, 9.492], [3.244, 1.565, 8.334], [6.092, 9.52, 7.61], [2.782, 3.755, 11.565], [9.304, 9.105, 7.812], [6.905, 5.936, 5.806], [1.547, 9.244, 5.645], [5.449, 5.414, 8.057], [9.769, 4.477, 8.273], [0.288, 3.91, 7.173], [2.596, 6.413, 5.768], [6.276, 0.567, 12.313], [10.462, 9.365, 5.365], [7.884, 9.531, 9.841], [6.982, 0.121, 6.78], [6.748, 5.568, 14.567], [4.83, 5.267, 10.754], [2.14, 1.703, 5.656], [7.089, 3.139, 13.618], [7.832, 8.049, 10.519], [4.805, 9.402, 8.581], [7.857, 9.764, 5.712], [8.842, 3.229, 8.784], [3.099, 6.265, 12.367], [8.753, 5.523, 7.583], [1.642, 5.239, 5.17], [2.6, 2.214, 11.144], [5.622, 3.816, 5.905], [9.032, 7.354, 5.749], [8.516, 5.862, 6.019], [5.336, 0.96, 16.28], [4.952, 2.414, 6.254], [10.056, 1.273, 11.158], [9.152, 8.893, 6.177], [4.192, 6.049, 5.748], [2.104, 0.169, 5.104], [2.278, 7.878, 5.063], [9.487, 4.816, 5.158], [2.486, 2.162, 9.567], [9.533, 0.18, 12.177], [5.515, 5.344, 6.421], [2.284, 7.912, 8.145], [5.242, 9.929, 10.098], [2.138, 6.531, 7.323], [2.01, 1.713, 7.292], [8.861, 10.312, 8.799], [1.596, 6.245, 13.036], [0.231, 6.687, 10.211], [7.822, 2.981, 10.042], [3.814, 0.082, 8.172], [1.738, 9.137, 7.248], [0.074, 5.249, 9.46], [8.952, 2.541, 11.188], [6.646, 7.05, 9.927], [1.479, 7.387, 14.152], [5.537, 0.837, 10.928], [0.465, 4.179, 5.583], [3.65, 2.209, 5.306], [4.738, 7.206, 15.356], [7.276, 10.118, 22.893], [2.028, 3.106, 22.91], [6.822, 8.326, 18.603], [2.028, 10.111, 22.898], [4.472, 6.604, 22.959], [3.215, 8.123, 19.118], [5.901, 3.107, 21.419], [9.716, 3.11, 22.956], [7.276, 3.114, 22.886], [0.656, 10.112, 21.426], [9.717, 6.614, 22.95], [1.765, 4.647, 16.709], [9.828, 4.78, 18.296], [6.036, 6.547, 19.363], [6.19, 10.101, 19.373], [3.003, 1.46, 18.976], [8.036, 5.185, 18.834], [2.028, 6.614, 22.909], [4.472, 3.101, 22.954], [0.658, 3.113, 21.435], [2.651, 3.971, 15.128], [0.827, 2.825, 19.282], [10.041, 4.861, 21.141], [8.483, 9.716, 16.088], [2.064, 8.359, 20.947], [0.426, 10.06, 19.312], [3.374, 6.044, 18.633], [4.794, 1.537, 17.711], [7.312, 8.361, 20.942], [10.275, 8.263, 18.482], [10.039, 8.363, 21.135], [0.856, 6.72, 19.328], [2.067, 4.864, 20.954], [8.57, 8.362, 22.524], [3.32, 1.354, 22.532], [6.785, 1.435, 18.742], [10.069, 0.679, 16.368], [7.314, 4.869, 20.937], [10.282, 1.249, 18.378], [4.471, 10.104, 22.957], [3.33, 3.483, 18.804], [9.717, 10.112, 22.949], [8.567, 1.362, 22.52], [7.311, 1.362, 20.935], [2.018, 2.17, 14.989], [5.486, 2.001, 15.034], [10.04, 1.365, 21.136], [4.784, 1.355, 21.135], [2.087, 8.333, 17.549], [6.724, 5.385, 17.27], [4.79, 4.858, 21.144], [3.32, 8.354, 22.532], [4.766, 8.356, 17.805], [4.777, 4.721, 18.146], [8.568, 4.861, 22.524], [3.566, 8.587, 16.113], [5.902, 10.107, 21.424], [1.762, 1.162, 17.503], [4.576, 4.283, 16.099], [9.446, 8.943, 14.307], [2.064, 1.366, 20.947], [4.788, 8.355, 21.141], [6.114, 3.347, 19.224], [7.278, 6.613, 22.903], [3.416, 10.1, 19.39], [0.658, 6.612, 21.432], [5.907, 6.608, 21.429], [3.323, 4.855, 22.537], [1.442, 4.784, 18.626], [9.273, 7.381, 10.219], [1.78, 9.709, 15.268], [8.559, 2.182, 18.483], [8.887, 4.356, 13.334], [5.862, 7.345, 13.212], [7.628, 8.361, 12.113], [8.453, 9.67, 13.042], [6.681, 1.462, 13.757], [5.812, 4.028, 14.573], [4.402, 4.289, 13.451], [0.497, 8.519, 14.994], [8.576, 7.113, 18.855], [4.486, 10.245, 15.71], [1.399, 4.831, 13.796], [6.867, 0.584, 16.8], [8.597, 9.64, 18.202], [10.122, 8.289, 16.534], [6.36, 6.593, 15.92], [1.328, 0.814, 15.817], [7.181, 8.1, 16.506], [7.64, 0.102, 14.362]]}, "structure_after_r2SCAN": {"cell_angstrom": [10.5, 10.5, 28.0], "elements": "Si O O Si O O O O O O O O O O Si O O O O Si O Si O Si O O O Si O O Si O Si Si O O O O O Si O O Si Si Si Si Si O O O O O O Si Si O O O Si Si Si Si O O O O O O Si Si O O O O Hf O O Hf Hf O O Hf O O O O O Hf Hf O O Hf Hf O O Hf O O O O O Hf O O O Hf Hf Hf O O Hf O O O Hf O O O O O O O O Hf O Hf Hf Hf Hf O O O O O O O O Hf Hf Hf Hf O O O Ag Ag O Al Al Al O Al O O O O O O Al Al O O", "tags": "100111110011010010000000101011011001100100010100000110010011110011111001221221222221111112221121211121212221121212221122112211212111221212221111111111111111111111", "positions_angstrom": [[6.064, 5.535, 9.606], [6.033, 1.217, 6.078], [3.886, 8.082, 8.394], [3.94, 4.832, 11.941], [1.13, 1.68, 11.593], [0.638, 6.416, 11.778], [10.028, 0.631, 9.586], [7.179, 4.453, 10.107], [4.447, 2.524, 7.804], [1.002, 2.716, 5.041], [4.071, 1.417, 11.373], [6.573, 1.889, 10.071], [8.086, 0.843, 7.763], [1.399, 7.633, 9.497], [3.244, 1.565, 8.334], [6.092, 9.52, 7.61], [2.832, 3.738, 11.511], [9.304, 9.105, 7.812], [6.905, 5.936, 5.806], [1.547, 9.244, 5.645], [5.449, 5.414, 8.057], [9.769, 4.477, 8.273], [0.288, 3.91, 7.173], [2.596, 6.413, 5.768], [6.32, 0.511, 12.265], [10.462, 9.365, 5.365], [7.91, 9.532, 9.834], [6.982, 0.121, 6.78], [6.894, 5.507, 14.398], [4.884, 5.255, 10.697], [2.14, 1.703, 5.656], [7.218, 3.076, 13.512], [7.877, 8.034, 10.477], [4.805, 9.402, 8.581], [7.857, 9.764, 5.712], [8.854, 3.217, 8.761], [3.196, 6.231, 12.314], [8.753, 5.523, 7.583], [1.642, 5.239, 5.17], [2.629, 2.187, 11.146], [5.622, 3.816, 5.905], [9.032, 7.354, 5.749], [8.516, 5.862, 6.019], [5.463, 0.862, 16.146], [4.952, 2.414, 6.254], [10.1, 1.257, 11.116], [9.152, 8.893, 6.177], [4.192, 6.049, 5.748], [2.104, 0.169, 5.104], [2.278, 7.878, 5.063], [9.487, 4.816, 5.158], [2.487, 2.129, 9.574], [9.595, 0.125, 12.094], [5.515, 5.344, 6.421], [2.284, 7.912, 8.145], [5.252, 9.915, 10.087], [2.138, 6.531, 7.323], [2.01, 1.713, 7.292], [8.877, 10.32, 8.788], [1.703, 6.186, 12.993], [0.271, 6.671, 10.212], [7.851, 2.964, 10.032], [3.814, 0.082, 8.172], [1.738, 9.137, 7.248], [0.083, 5.239, 9.46], [8.989, 2.509, 11.154], [6.703, 7.039, 9.871], [1.651, 7.304, 14.141], [5.561, 0.821, 10.908], [0.465, 4.179, 5.583], [3.65, 2.209, 5.306], [4.877, 7.128, 15.181], [7.41, 10.03, 22.717], [2.162, 3.019, 22.735], [6.924, 8.232, 18.421], [2.162, 10.024, 22.723], [4.606, 6.516, 22.784], [3.333, 8.06, 18.929], [6.035, 3.019, 21.243], [9.85, 3.023, 22.781], [7.41, 3.026, 22.711], [0.79, 10.024, 21.251], [9.851, 6.526, 22.775], [1.932, 4.503, 16.582], [9.971, 4.698, 18.118], [6.127, 6.435, 19.184], [6.324, 10.009, 19.206], [3.146, 1.397, 18.81], [8.175, 5.063, 18.644], [2.162, 6.526, 22.733], [4.606, 3.014, 22.779], [0.792, 3.025, 21.26], [2.819, 3.874, 14.988], [0.971, 2.743, 19.115], [10.175, 4.774, 20.965], [8.612, 9.643, 15.953], [2.198, 8.272, 20.771], [0.553, 9.978, 19.14], [3.48, 5.971, 18.472], [4.932, 1.454, 17.572], [7.447, 8.273, 20.766], [10.355, 8.168, 18.353], [10.173, 8.275, 20.959], [0.976, 6.642, 19.162], [2.201, 4.776, 20.778], [8.705, 8.274, 22.348], [3.454, 1.266, 22.356], [6.925, 1.348, 18.589], [10.209, 0.612, 16.206], [7.448, 4.782, 20.762], [10.434, 1.173, 18.208], [4.605, 10.016, 22.781], [3.512, 3.41, 18.697], [9.851, 10.024, 22.774], [8.701, 1.274, 22.345], [7.445, 1.275, 20.759], [2.204, 2.074, 14.803], [5.61, 1.925, 14.928], [10.174, 1.277, 20.961], [4.918, 1.267, 20.96], [2.229, 8.247, 17.358], [6.873, 5.316, 17.092], [4.924, 4.77, 20.968], [3.454, 8.266, 22.357], [4.895, 8.25, 17.627], [4.922, 4.682, 18.024], [8.702, 4.774, 22.348], [3.67, 8.494, 15.914], [6.036, 10.02, 21.249], [1.91, 1.107, 17.328], [4.728, 4.222, 15.966], [9.572, 8.852, 14.18], [2.198, 1.279, 20.771], [4.922, 8.268, 20.966], [6.284, 3.275, 19.05], [7.412, 6.525, 22.727], [3.557, 10.03, 19.21], [0.792, 6.525, 21.256], [6.041, 6.52, 21.254], [3.457, 4.767, 22.361], [1.584, 4.706, 18.475], [9.328, 7.384, 10.213], [1.899, 9.657, 15.106], [8.698, 2.075, 18.296], [8.942, 4.458, 13.358], [5.851, 7.291, 13.06], [7.667, 8.308, 12.07], [8.551, 9.592, 12.955], [6.81, 1.408, 13.663], [5.953, 3.973, 14.445], [4.519, 4.222, 13.346], [0.62, 8.457, 14.886], [8.674, 7.006, 18.693], [4.611, 10.151, 15.57], [1.524, 4.762, 13.725], [6.99, 0.477, 16.665], [8.709, 9.547, 18.06], [10.242, 8.215, 16.409], [6.499, 6.517, 15.751], [1.466, 0.759, 15.651], [7.317, 8.018, 16.338], [7.766, 0.04, 14.257]]}, "run_times": ["melt and quench of 2 cells with the learned potential PET-MAD, 64 runs (162 atoms): 2,179 to 6,500 s each on 4 vCPUs (AMD EPYC, Intel Xeon).", "r²SCAN relaxation, 127 runs (162 atoms): 92 to 948 s each on 16 vCPUs (AMD EPYC, Intel Xeon).", "HSE06 single point, 4 runs (162 atoms): 328 to 1,134 s each on 16 vCPUs (AMD EPYC, Intel Xeon)."]}